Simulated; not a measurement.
{"formula": "Ir0.492Cu0.508", "space_group": "Fm-3m", "property": "random alloy", "of": {"alloy": "Ir1-xCux", "x": 0.508}, "method": {"name": "r²SCAN on a special quasirandom cell of 63 atoms, at 0 K and without the entropy of mixing", "program": "The DFT code, and icet 4.0 for the arrangement", "known_error": "In our tests on six alloys of two metals, the mixing energy missed the measured or fitted one by 17 meV per atom on average, and by 48 in Cu–Au."}, "notes": ["Neither end member was found to have moments, and the cell was calculated without spin.", "The distances are means over each shared site's 12 nearest atoms.", "The formation energy is relative to fcc Cu and fcc Ir.", "Our list of phases has no other structure of this formula, so none was compared."], "structure": {"cell": {"a": 3.738}, "sites": [[{"Ir": 0.492, "Cu": 0.508}, "4a", 0, 0, 0]], "relaxed_in": "r²SCAN", "starting_structure": "one between the relaxed Ir and Cu, both begun in the structure of Ir, which is a measured one from the Crystallography Open Database"}, "values": {"mixing_energy_meV_per_atom": 109.5, "interaction_parameter_eV_per_shared_site": 0.438, "formation_energy_eV_per_atom": 0.11, "density_g_per_cm3": 16.14, "volume_Å3_per_atom": 13.05, "volume_above_vegards_law_percent": 2.4, "mean_nearest_neighbour_distances_Å": {"Ir–Ir": 2.65, "Ir–Cu": 2.65, "Cu–Cu": 2.62}}, "ground_state": {"method": "r²SCAN", "program": "dft", "energy_above_hull_meV_per_atom": 110}, "notes_on_the_results": {"notes": ["The mixing energy takes the end members on the cell's own k-points, and would be 109.6 meV per atom with them on their usual meshes. In our tests on small cells of metals, the k-points left errors of up to 4 meV per atom in the mixing energy.", "The structure is the supercell's average, in Ir's symmetry, and the atoms lie up to 0.12 Å from its sites. A learned potential took the relaxation's first steps, and DFT finished it."]}, "run_times": {"this_property": ["r²SCAN single point, 10 runs: from 1 s (1 atom, 16×16×16 k-mesh, light settings) to 22 s (1 atom, 9,072 k-points) on 4 vCPUs (AMD EPYC), summing to 68 s.", "r²SCAN single point (63 atoms, 144 k-points): 96 min on 16 vCPUs (AMD EPYC).", "r²SCAN relaxation, 4 runs (1 atom): from 4 s (18×18×18 k-mesh, 5 steps) to 6 s (24×24×24 k-mesh, 4 steps) on 4 vCPUs (AMD EPYC), summing to 18 s.", "r²SCAN relaxation (63 atoms, 60 k-points, 5 steps): 50 min on 16 vCPUs (AMD EPYC).", "r²SCAN single point with band energies, 2 runs (1 atom): 2 s (14×14×14 k-mesh, bands at 413 k-points) and 2 s (16×16×16 k-mesh, bands at 515 k-points) on 4 vCPUs (AMD EPYC).", "r²SCAN single point with density of states (1 atom, 21×21×21 k-mesh): 2 s on 4 vCPUs (AMD EPYC).", "r²SCAN+SOC single point with density of states (1 atom, 21×21×21 k-mesh): 8 s on 4 vCPUs (AMD EPYC).", "The learned potential PET-MAD, first guess at the structure, which DFT may not use (1 atom): 10 s on 4 vCPUs (AMD EPYC).", "The learned potential PET-MAD, relaxations of the shaken end members, with the choice of their supercell (63 atoms): 49 s on 4 vCPUs (AMD EPYC).", "icet and the learned potential PET-MAD, search for a special quasirandom structure, and its relaxation to start DFT from (63 atoms): 41 s on 4 vCPUs (Intel Xeon).", "Together these used 39 vCPU-hours.", "Of these, the runs added for a random alloy's supercell used 39 vCPU-hours.", "Its runs, timed or not, include those on its pure end members."]}}